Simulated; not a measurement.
{"fragment": "chain-C6", "formula": "C6", "abbreviations": {"chain-C6": "a chain of bare carbon atoms, C6"}, "face": "RuAl(100)", "about": "Part of a survey of atoms and small clusters of C, B, Si and P, some with N or O, which a precursor or co-reactant might leave in the thermal atomic layer deposition of RuAl on itself. The slab was cut from the crystal at rev-vdW-DF2's lattice (a = 2.993 Å), and is 8.8 Å thick, with its lowest 57% of atoms held and Al outermost. In rev-vdW-DF2 it had the lowest surface energy of 8 endings of 5 low-index faces that aren't polar, each in its smallest cell, at chemical potentials midway between those of the film's equilibria with its two neighbouring solids. In rev-vdW-DF2's tests of this slab with Cl, CO and an adatom, a finer k-mesh than the energies' moved an energy of adsorption by up to 0.02 eV (0.9%), a wider cell (where the site was the same) by 0.02 eV (0.9%), and more held layers by 0.02 eV (1.2%), where the percentages are of those energies' mean size.", "method": "Plane-wave PAW DFT. rev-vdW-DF2 made the structures and vibrations, from starts that learned potentials proposed, and r²SCAN+rVV10, optB88-vdW and RPBE are single points on those structures. optB88-vdW is close kin to rev-vdW-DF2, so their agreement shows little, and RPBE has no dispersion, so it binds large fragments too weakly. A star marks what is adsorbed. Each fragment is alone in its cell on a clean face, where a film that grows is crowded and rough. Energies are electronic, with no zero-point energy unless they say so. The slab is Al48Ru36, with its lowest 48 atoms held, in a cell of 1.07 nm² by 25 Å, with a dipole correction. Its k-mesh is 2×2 shifted for structures and 3×3 for energies, which are extrapolated from a Gaussian smearing of 0.2 eV. Each energy had a search for lower electronic states. rev-vdW-DF2's also tested for a magnet, and the other methods have spin only where it found one. Free molecules and solids were relaxed in rev-vdW-DF2 too, in cells and meshes of their own, and each method has one cutoff for them and the slab. Atoms count as bonded within 1.22 times the sum of their covalent radii plus 0.1 Å, and hollows of different stacking aren't told apart. Wavenumbers are with the slab held still, so by the reduced mass the stretch of a bond to one of its atoms is too low, by up to about half where that atom is much the lighter.", "search": "The learned potential PET-MAD relaxed 112 starts, which were made by docking it at random sites. It then tried 96 changes to the lowest. Another learned potential relaxed 144 more starts. DFT relaxed 5 of the proposed structures.", "known_errors": ["Against 9 binding energies of H, O and small molecules on Ru, Rh and Ir, derived from measurements, the mean absolute error was 0.33 eV (29% of the mean size) in rev-vdW-DF2, 0.49 (43%) in r²SCAN+rVV10, 0.33 (29%) in optB88-vdW and 0.29 (25%) in RPBE. In rev-vdW-DF2, all of them were too strong. RPBE's error is mostly that of NH₃ and two alkanes, which it binds too weakly or not at all. In rev-vdW-DF2, 7 differences between them of over 0.2 eV (0.61 on average) were 25% off, and 100% had the right sign. So rev-vdW-DF2 missed our pass mark (0.2 eV and 25%, with differences under 50% off and 85% right in sign). Trends between faces are barely tested. No measured case had a halogen, a precursor or a large ligand, or was on Mo or a compound.", "No measured case had B, Si, P, a bare cluster or a C–C scission, and the error in an energy of formation grows with each atom.", "A random 75 early fragments were searched again, about three times as hard and from another seed. In rev-vdW-DF2 that found a state over 0.1 eV lower (3% of a mean formation energy) in 6 of them, by at most 0.8 eV. The larger ones among them had had about 50 to 65 starts on PET-MAD, where later ones have 112."], "first_starts_that_became_something_else_on_PET-MAD": {"[C][C][C]1[C]2[C][C]12*": 4, "cyclo[C(CC)CCC]*": 3, "cyclo[C(C)CCCC]*": 2, "cyclo[C(CCC)CC]*": 2, "others": 2}, "formation_energy_eV": {"reaction": "6 CH4(g) → chain-C6* + 12 H2(g)", "rev-vdW-DF2": 11.48, "r²SCAN+rVV10": 12.89, "optB88-vdW": 11.16, "RPBE": 12.58, "range": "1.73 eV, 14% of their mean size (1.73 eV without RPBE)", "signs": "agree"}, "formation_energy_per_atom_eV": {"rev-vdW-DF2": 1.91, "r²SCAN+rVV10": 2.15, "optB88-vdW": 1.86, "RPBE": 2.1}, "in_rev-vdW-DF2": {"bonded": "C to 2 Al (×2); C to 1 Al (×2)", "bonds_to_the_slab_Å": {"C1–Al(s)": [2.02, 2.29], "C2–Al(s)": [2.3], "C5–Al(s)": [2.3], "C6–Al(s)": [2.02, 2.29]}, "own_bonds_Å": {"C1–C2": 1.28, "C2–C3": 1.33, "C3–C4": 1.26, "C4–C5": 1.33, "C5–C6": 1.28}, "bader_charge_e": -2.43, "bader_charges_e": {"C1": -0.69, "C2": -0.43, "C3": -0.1, "C4": -0.1, "C5": -0.43, "C6": -0.69}, "work_function_eV": {"clean": 3.36, "with_it": 4.24}, "largest_move_of_a_slab_atom_Å": 0.29, "wavenumbers_cm-1": "76 140 177 189 237 282 309 324 349 440 444 453 460 750 1223 1736 1904 1955", "poses_and_their_eV_above_it_on_the_structures_mesh": [["C to 2 Al (×2); C to 1 Al (×2)", 0.0], ["C to 2 Al and 1 Ru; C to 2 Al (×2); C to 1 Al", 0.17], ["C to 4 Al and 1 Ru (×2); C to 2 Al (×2)", 0.18], ["C to 2 Al (×2); C to 1 Al (×3); C to 4 Al and 1 Ru", 0.2], ["C to 2 Al (×2); C to 1 Al (×4)", 0.24]], "structure_Å": "C1 0.00 0.00 1.80; C2 0.64 0.96 2.35; C3 1.35 2.03 2.70; C4 2.05 3.09 2.70; C5 2.76 4.16 2.35; C6 3.41 5.12 1.80; Al(s) -0.72 -1.09 0.26; Al(s) 0.85 1.26 0.08; Al(s) 2.57 3.84 0.08; Al(s) 4.14 6.20 0.26"}, "run_times": ["a search for a fragment's poses with the learned potential PET-MAD (90 atoms): 709 s on 16 vCPUs (Intel Xeon).", "relaxations with a learned potential, and not DFT (90 atoms): 26 s on one shared H100.", "rev-vdW-DF2 relaxation of a slab, 6 runs (84 to 90 atoms): 28 to 193 s each on 16 vCPUs (AMD EPYC, Intel Xeon).", "rev-vdW-DF2 single point on a slab, with a search for lower electronic states, 3 runs (84 to 90 atoms): 19 to 248 s each on 16 vCPUs (AMD EPYC).", "r²SCAN+rVV10 single point on a slab, with a search for lower electronic states, 2 runs (84 to 90 atoms): 89 to 111 s each on 16 vCPUs (AMD EPYC).", "optB88-vdW single point on a slab, with a search for lower electronic states, 2 runs (84 to 90 atoms): 36 to 42 s each on 16 vCPUs (AMD EPYC).", "RPBE single point on a slab, with a search for lower electronic states, 2 runs (84 to 90 atoms): 21 to 235 s each on 16 vCPUs (AMD EPYC, Intel Xeon).", "rev-vdW-DF2 force constants of an adsorbate by finite differences in the DFT code (90 atoms): 1,132 s on 16 vCPUs (Intel Xeon)."]}